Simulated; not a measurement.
{"material": "amorphous Al₀.₇Si₀.₃O₁.₂N₀.₃ on GaN", "family": "amorphous insulators on GaN and silicon carbide", "design": {"channel": "GaN", "host": "Al", "guest": "Si", "share": 0.3, "nitrogen": 0.2}, "what": "band alignment of amorphous Al₀.₇Si₀.₃O₁.₂N₀.₃ on GaN(0001)", "method": "The line-up is the mean of 10 stacks in r²SCAN, and the insulator's edges are the median of 6 vibrating cells in dielectric-dependent PBE0. All were quenched with the learned potential PET-MAD. The channel's edges are HSE06's, with spin–orbit coupling. The code is our DFT code, but for the channel's lattice and spin–orbit shift and the permittivity, which are VASP's. The interfaces are abrupt, with no interlayer. A stack has a gap if r²SCAN gives it over 0.3 eV at its one k-point. The others are averaged in, and the barriers are unsound if they are the majority. VASP is version 6.6.1, in our patched build r9 for the channel, and our patched build r10 for the permittivity. Stacks and cells of the glass are tested by their structures, with limits of our own, and those that fail are left out of the means. A stack fails if no chain of bonds leads through its insulator, if it holds a molecule of N₂, or if it partly crystallised. A cell of the glass fails for either of the last two reasons, and also counts as partly crystallised if neighbouring cations' bond-order vectors q₆ overlap by over 0.5 on average. One with a bond between two anions is also run in r²SCAN on 2×2×2 k-points, and fails unless it has a gap of at least 0.5 eV there. Any that fail several tests are counted under only one. The method's own check against measurements was made without these tests. PET-MAD gives forces in two ways, as the gradient of its energy and by a quicker direct prediction, which needn't agree with it. The glass alone was quenched with the gradient. The stacks, and the glasses in the method's own check against measurements, were quenched with the direct forces. On average, the middles of the stacks' films are 97% as dense as the glass. The optical permittivity is from r²SCAN in VASP.", "check_against_measurements": {"summary": "Barriers for holes were compared with 18 photoemission values from three groups, mostly of simple oxides on GaN. A change of insulator within one group's values was 0.63 eV off, against 1.03 eV for predicting no change, but among the metal oxides alone it was hardly better than predicting no change. Barriers for electrons failed the same check (1.6 eV off, no better than no change), and oxynitrides, the interface's own dipole and the other properties are unchecked.", "properties": {"barrier for holes": {"bar": "missed, with an error in a change of 0.63 eV, where 0.5 was allowed and predicting no change gives 1.03", "least_change_taken_as_resolved": "0.65 eV"}}, "failed": {"barrier for electrons": "an error in a change of 1.63 eV, against a bar of 0.50 and 1.60 for predicting no change"}}, "known_limit": "Against 12 measured cases on GaN and SiC, ten of this method's conduction edges were within about 0.8 eV, as often high as low. MgO's was about 3 eV too low, and that of an oxide of Al and Ti 1.5 eV too high. So a change in the barrier for electrons between insulators was no better than predicting none.", "caveats": ["By our own rule, a cell is partly crystallised if its cations' strongest Bragg peak is over half a perfect crystal's. Glassy ones have 0.15 to 0.4 of it, and some lie between.", "The hybrid's gaps of these glasses can miss those of real films by about 2 eV either way. Silica's is 9.9 eV against a measured 8.9 (Afanas'ev and Stesmans, 2000), and MgO's barriers on GaN are 2.3 eV for holes and 0.1 for electrons, against a measured 1.2 and 2.8 (Supardan and colleagues, 2019)."], "against_photoemission": "This very pair wasn't compared. In the check's Al₂O₃ on GaN, the insulator's conduction edge over the channel's valence edge is 0.13 eV above the median of 3 series of measurements (whose values span 0.8 eV), and the barrier for holes is within 0.1 eV of the median of 2 series of measurements (whose values span 0.8 eV). Nitrogen moves the valence edge, and this design may miss by another amount.", "percent_of_stacks_with_a_gap": 70.0, "channel_gap_ev": 3.154, "values": {"electron_barrier_ev": 2.712, "hole_barrier_ev": 0.717, "insulator_gap_ev": 6.583, "density_g_cm3": 2.695, "optical_permittivity": 2.731}, "standard_errors_of_sampling": {"electron_barrier_ev": 0.171, "hole_barrier_ev": 0.185, "insulator_gap_ev": 0.104, "density_g_cm3": 0.051, "optical_permittivity": 0.042}, "tests_of_the_structures": {"stacks": {"calculated": 10, "passed": 10}, "cells_of_the_glass": {"calculated": 6, "passed": 6}}, "definitions": "The barrier for holes is the channel's valence edge less the insulator's, and that for electrons is the insulator's conduction edge less the channel's. By our own rule, the glass's valence edge passes over one filled level for every 20 anions, which in oxides usually puts it 0.2 to 0.7 eV under the highest, and with nitrogen can put it further. Its conduction edge passes over up to as many empty levels that are spread over fewer than ten atoms.", "run_times": ["r²SCAN and HSE06 on the channel's crystal in our DFT code (4 atoms): 11 s on 16 vCPUs (Intel Xeon).", "melt and quench of the insulator on the channel with PET-MAD, 10 runs (309 atoms): 877 to 7,105 s each on 16 vCPUs (AMD EPYC, Intel Xeon).", "r²SCAN relaxation of the stack in our DFT code, 10 runs (399 atoms): 389 to 1,146 s each on 16 vCPUs (AMD EPYC, Intel Xeon).", "melt, quench and vibrations of the glass with PET-MAD, on its energy's gradient, 6 runs (125 atoms): 3,963 to 4,292 s each on 4 vCPUs (AMD EPYC).", "r²SCAN relaxation of the glass in our DFT code, 6 runs (125 atoms): 87 to 322 s each on 16 vCPUs (AMD EPYC).", "levels of the glass in our DFT code, once with HSE06 and twice with dielectric-dependent PBE0, 6 runs (125 atoms): 143 to 251 s each on 16 vCPUs (AMD EPYC, Intel Xeon)."]}